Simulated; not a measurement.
{"formula": "MgPd6As2", "space_group": "C2/m", "property": "electric field gradients and quadrupole couplings", "method": {"name": "r²SCAN", "program": "dft", "known_error": "In our tests on 74 crystals, 83 quadrupole couplings of various elements lay typically 10% from the measured ones, and within 25% four times in five, though small ones can be far off."}, "notes": ["The gradients are for atoms at rest. Vzz is the tensor's principal value of largest size. A coupling is the size of eQVzz/h, for the isotope's tabulated quadrupole moment Q (Stone, IAEA, INDC(NDS)-0833, 2021). A site's number counts its element's sites in the structure's order."], "caution": "Some of these results are doubtful; see the notes after them.", "values": {"sites": {"Mg": {"Vzz_1e21_V_per_m2": 1.84, "asymmetry": 0.99, "isotope": "25Mg", "quadrupole_coupling_size_MHz": 8.83, "highest_NQR_line_MHz": 2.34}, "Pd1": {"Vzz_1e21_V_per_m2": null}, "Pd2": {"Vzz_1e21_V_per_m2": null}, "Pd3": {"Vzz_1e21_V_per_m2": null}, "As": {"Vzz_1e21_V_per_m2": -5.51, "asymmetry": 0.9, "Vzz_axis": "towards a neighbouring Pd", "isotope": "75As", "quadrupole_coupling_size_MHz": 41.4, "highest_NQR_line_MHz": 23.3}}}, "structure": {"cell": {"a": 8.687, "b": 4.463, "c": 8.005, "beta": 116.27}, "sites": [["Mg", "2a", 0, 0, 0], ["Pd", "4i", 0.0353, 0, 0.6891], ["Pd", "4i", 0.3159, 0, 0.4127], ["Pd", "4i", 0.357, 0, 0.0645], ["As", "4i", 0.3305, 0, 0.7295]], "relaxed_in": "r²SCAN", "starting_structure": "a calculated one from the Alexandria database"}, "ground_state": {"method": "r²SCAN", "program": "dft", "energy_above_hull_meV_per_atom": 57, "magnetic_order": "none"}, "notes_on_the_results": {"notes": ["In 10²¹ V/m², Vzz comes out as +5.27 (asymmetry 0.31) at Pd1, −4.88 (asymmetry 0.73) at Pd2 and −4.74 (asymmetry 0.73) at Pd3. That isn't given as a value, since it's what is left of large parts that cancel, on which our codes have disagreed.", "By Löwdin's projections, As's p orbital along the axis of Vzz holds 1.22 electrons, and the two across it 1.18 each on average. These counts move charge from anions to cations, so they compare only between sites with like neighbours, and to about 0.03 electron. In our tests an imbalance of under 0.2 electron followed the gradient poorly.", "At Mg, a coarser mesh of k-points may change the gradient by up to a quarter, or by 0.04 × 10²¹ V/m² where it is small.", "Where the asymmetry is near 1, Vzz's sign and axis say little."]}, "run_times": {"this_property": ["r²SCAN single point with electric field gradients, 2 runs (9 atoms): 25 s (1,536 k-points) and 39 s (3,000 k-points) on 16 vCPUs (AMD EPYC).", "r²SCAN single point (9 atoms, 648 k-points): 16 s on 16 vCPUs (AMD EPYC).", "Together these used 21 vCPU-minutes."]}}